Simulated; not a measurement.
{"formula": "Ac2FeCrO6", "space_group": "P4/mmm", "property": "refractive index and optical absorption", "method": {"name": "r²SCAN+U by independent particles, moved to HSE06's gap, without excitons, local fields, phonons or spin–orbit coupling", "program": "dft", "known_error": "We have no test on magnets, and in our tests on 54 other crystals with direct gaps over 1.2 eV, it missed the refractive index measured below the gap by 3% on average."}, "notes": ["In a magnet one shift for all transitions is crude, and those within an ion's own shell, which colour many such crystals, are missing. Its magnetic order, with its orbitals, has less symmetry than the given structure, and so adds to any difference between polarisations. Domains, or warmth, would average that part out.", "The onsets share the error of HSE06's gap. In our tests on 44 magnetic insulators of 3d metals, HSE06 missed the measured gap, mostly an edge of absorption, by 0.7 eV on average, and was usually too wide.", "The remaining notes are on the crystal's structure and ground state.", "In our tests on oxides, the gap in r²SCAN with a U missed measured ones by 0.5 eV on average, and was about as often too wide as too narrow.", "r²SCAN+U can choose the wrong magnetic order, or give one to a crystal that really has none."], "caution": "Some of these results are doubtful; see the notes after them.", "structure": {"cell": {"a": 5.606, "c": 3.955}, "sites": [["Fe", "1a", 0, 0, 0], ["Cr", "1c", 0.5, 0.5, 0], ["Ac", "2e", 0, 0.5, 0.5], ["O", "1b", 0, 0, 0.5], ["O", "1d", 0.5, 0.5, 0.5], ["O", "4j", 0.2518, 0.2518, 0]], "relaxed_in": "r²SCAN+U (U = 2.5 eV on Fe and 1 eV on Cr)", "starting_structure": "a calculated one from the Alexandria database"}, "values": {"refractive_index_at_long_wavelengths": 2.2, "electronic_permittivity": 4.84, "refractive_index_at_589_nm": 2.27, "refractive_index_at_589_nm_by_polarisation": {"across c": 2.27, "along c": 2.25}, "birefringence_at_long_wavelengths": 0.014, "birefringence_at_589_nm": 0.026, "abbe_number": 23, "onset_of_direct_absorption_at_1_per_μm_eV": 3.6, "onset_above_band_gap_eV": 0.24, "onset_of_direct_absorption_at_10_per_μm_eV": 3.69, "direct_absorption_at_589_nm_per_μm": 0, "efficiency_of_an_ideal_solar_cell_0.5_μm_thick_by_direct_absorption_percent": 0.8}, "ground_state": {"method": "r²SCAN+U", "program": "dft", "energy_above_hull_meV_per_atom": 13, "magnetic_order": "antiferromagnetic"}, "notes_on_the_results": {"notes": ["Every transition is moved up by 1.23 eV, which makes the least direct gap 3.49 eV, as in HSE06. The band gap in HSE06 is 3.36 eV, and without phonons nothing is absorbed between the two.", "The transition across r²SCAN+U's least direct gap is forbidden or nearly so: its Kane energy 2|p|²/m is under 0.01 eV. The first transition at that point whose mean Kane energy is 1 eV or more lies 2.62 eV higher.", "Some polarisation reaches 1 per μm at 3.58 eV, and at 3.70 eV all of them do, a spread of 0.12 eV. By axis, it is first reached at 3.60 eV across c and 3.70 eV along c.", "Up to 10 eV, the mean ε₂, smoothed by 0.1 eV, has 5 peaks, of which the lowest in energy and the most prominent are 2.7 at 3.8 eV, 4.2 at 5.3 eV, 4.9 at 7.8 eV and 6.3 at 9.3 eV.", "The order of its spins splits polarisations that the given structure makes alike, so the spread of the onsets is unsure, and the birefringence may owe something to that order.", "The remaining notes are on the crystal's structure and ground state.", "In its magnetic order, a distortion shifts atoms by up to 0.01 Å, which is averaged out in the structure that is given."]}, "run_times": {"this_property": ["HSE06 single point with band energies (20 atoms, 3×3×3 k-mesh, bands at 8 k-points, spin-polarised): 61 s on 32 vCPUs (Intel Xeon).", "r²SCAN+U single point with independent-particle optics, 2 runs (20 atoms, 180 k-points, spin-polarised): 35 s (1 k-point for the optics, 96 empty bands) and 75 min (124 empty bands, k·p interpolation between the k-points) on 16 vCPUs.", "Together these used 21 vCPU-hours."]}}